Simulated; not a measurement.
{"formula": "Cs5PS4Cl2", "space_group": "Amm2", "property": "refractive index and optical absorption", "method": {"name": "r²SCAN+rVV10 by independent particles, moved to HSE06's gap, without excitons, local fields, phonons or spin–orbit coupling", "program": "dft", "known_error": "In our tests on 54 crystals with direct gaps over 1.2 eV, it missed the refractive index measured below the gap by 3% on average, while Abbe numbers were about a quarter too high, and absorption near the edge was often only half the measured."}, "notes": ["The onsets share the error of HSE06's gap. In our tests on 150 semiconductors to which it gave 1 to 4 eV, HSE06 missed the measured gap by 0.3 eV on average, and was up to about 1 eV too narrow in ionic ones.", "Coordinates of k are in the reciprocal axes of the conventional cell.", "The remaining notes are on the crystal's structure and ground state.", "The gap in r²SCAN+rVV10 is typically 20 to 30% too narrow, by our tests."], "structure": {"cell": {"a": 10.13, "b": 11.129, "c": 8.037}, "sites": [["Cs", "2a", 0, 0, 0], ["Cs", "8f", 0.2657, 0.1852, 0.4939], ["P", "2b", 0.5, 0, 0.9641], ["S", "4c", 0.3338, 0, 0.1117], ["S", "4e", 0.5, 0.1476, 0.8116], ["Cl", "4d", 0, 0.2447, 0.7444]], "relaxed_in": "r²SCAN+rVV10", "starting_structure": "a calculated one, made by putting other elements into a structure from the Materials Project or the Crystallography Open Database and relaxing it with the learned potential PET-OMat"}, "values": {"refractive_index_at_long_wavelengths": 1.76, "electronic_permittivity": 3.11, "refractive_index_at_589_nm": 1.8, "refractive_index_at_589_nm_by_polarisation": {"along a": 1.81, "along b": 1.8, "along c": 1.8}, "birefringence_at_long_wavelengths": 0.013, "birefringence_at_589_nm": 0.014, "abbe_number": 28, "onset_of_direct_absorption_at_1_per_μm_eV": 4.34, "onset_above_band_gap_eV": 0.52, "onset_of_direct_absorption_at_10_per_μm_eV": 5.05, "direct_absorption_at_589_nm_per_μm": 0, "efficiency_of_an_ideal_solar_cell_0.5_μm_thick_by_direct_absorption_percent": 0.0}, "ground_state": {"method": "r²SCAN+rVV10", "program": "dft", "energy_above_hull_meV_per_atom": 85, "magnetic_order": "none"}, "notes_on_the_results": {"notes": ["Every transition is moved up by 0.80 eV, which makes the least direct gap 3.85 eV, as in HSE06. The band gap in HSE06 is 3.83 eV, and without phonons nothing is absorbed between the two.", "The transition across r²SCAN+rVV10's least direct gap, at the zone-boundary point k = (0, 1, 0), is weak: its Kane energy 2|p|²/m is 0.03 eV, as a mean over polarisations (0.01 along a, 0.09 along b and 0.00 along c). That is summed over the 2 transitions within about 0.03 eV of the lowest. The first transition at that point whose mean Kane energy is 1 eV or more lies 1.83 eV higher.", "Direct absorption that is under 1 per μm, but can still matter in a thick piece, begins at the least direct gap of 3.85 eV.", "Some polarisation reaches 1 per μm at 4.32 eV, and at 4.76 eV all of them do, a spread of 0.43 eV. By axis, it is first reached at 4.32 eV along a, 4.34 eV along b and 4.73 eV along c. In between, the strongest absorption falls back to 0.81 per μm, at 4.44 eV.", "Up to 11 eV, the mean ε₂, smoothed by 0.1 eV, has peaks of 3.6 at 6.8 eV and 4.1 at 8.4 eV."]}, "run_times": {"this_property": ["HSE06 single point with band energies (12 atoms, 16 k-points, bands at 3 k-points): 15 s on 16 vCPUs (Intel Xeon).", "r²SCAN+rVV10 single point with independent-particle optics (12 atoms, 48 k-points, 121 bands, k·p interpolation between the k-points): 1.7 min on 4 vCPUs (Intel Xeon).", "r²SCAN+rVV10 single point with independent-particle optics (12 atoms, 48 k-points, 1 k-point for the optics, 31 empty bands): 66 s on 4 vCPUs (Intel Xeon).", "Together these used 15 vCPU-minutes."]}}